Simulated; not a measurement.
{"material": "amorphous SiO₂/largely crystalline HfO₂ with an oxide layer of 50% Mg and 50% Sc, at 10.9×10¹⁴ cations/cm²", "family": "thinner and thicker dipole layers between amorphous silica and largely crystalline hafnia", "design": {"dopant": "Sc", "codopant": "Mg", "share": 50, "cations": 12}, "added_cations_1e14_per_cm2": {"Mg": 5.44, "Sc": 5.44}, "method": "Learned potentials made this structure. NEP89 quenched the two films, and PET-MAD relaxed them, and then, with every mass set to 25 u, melted the middle of the stack at 5000 K, held it at 3200 K for 4.5 ps, cooled it to 1400 K in 9 ps and then to 100 K, and relaxed it. r²SCAN at 500 eV (PAW, Γ point, dipole correction) then relaxed it for up to 12 steps, towards 0.12 eV/Å. Atoms tagged 0 stayed where the potentials put them, and those tagged 2 moved as one body. The undoped stacks' and crystalline oxides' values were calculated beforehand in the DFT code, with the same PAW files. A threshold shift is the vacuum step of a blank, which is the same stack with a layer of HfO₂, less this stack's. The blank's layer has as many cations as this one. What HSE06 adds to the blank is taken from a blank with eight. No cell was tested for whether bonds still join the silica to the hafnia.", "check_against_measurements": "At this dose the method failed its check. With La, Al and Y, mean shifts from the blank were 0.37 V off, where predicting no shift gives 0.29, though the three came out in the measured order. From the stack with no layer, which wasn't the check's zero, they were 0.20 V off. The measured values were interpolated or scaled from other doses, and the other elements and quantities are unchecked at this one. Measured with Mg alone, in other stacks: −0.2 V (Ritzenthaler et al., ICICDT 2015) and −0.5 V (Sato et al., VLSI Symposium 2008), both at unknown doses. Measured with Sc alone, in other stacks: −0.05 V for a whole film of its oxide, with fixed charge taken out (Adachi et al., ECS Transactions 11(4), 157, 2007).", "limits": "There is no silicon channel, gate metal or fixed charge, and the layer was put at the interface by hand. The potentials have no explicit long-range electrostatics. PET-MAD's energies favour large dipoles more than r²SCAN's do, so it probably exaggerates differences between layers. The slab's free faces can set its gap. The melt's height is fixed by an assumed volume for each oxide, which the added thickness mostly repeats.", "note": "This is one small glass. Its step scatters from glass to glass by 0.6 to 1.2 V, depending on the layer, so only the mean of many is a prediction. A state's shares are as the DFT code divides it among the atoms, and another division would give other shares.", "zero_of_the_shifts": "The blank only adds HfO₂ to HfO₂, which should shift nothing, yet its vacuum step lies 0.41 ± 0.05 V from that of the stack with no layer, for an unknown cause. So the zero of these shifts is unsure by about that much, and those from the blank were mostly more negative than the measured ones.", "threshold_shift_of_all_cells_V": {"mean": -0.558, "standard_error": 0.078, "cells": 127, "mean_from_the_stack_with_no_layer": -0.146}, "r2SCAN": {"vacuum_step_hafnia_less_silica_eV": -1.625, "slab_gap_eV": 4.346, "highest_filled_state_shares": {"Si": 0.02, "O": 0.96, "Hf": 0.0, "Sc": 0.01, "Mg": 0.01}, "lowest_empty_state_shares": {"Si": 0.0, "O": 0.39, "Hf": 0.61, "Sc": 0.0, "Mg": 0.0}, "threshold_shift_V": -0.49, "largest_force_left_eV_per_angstrom": 0.069, "dopants": {"Mg": {"effective_coordination_number": 4.63, "oxygen_bond_angstrom": 2.058, "share_of_its_oxygens_on_Si": 0.57, "share_of_its_oxygens_on_Hf": 0.46}, "Sc": {"effective_coordination_number": 4.74, "oxygen_bond_angstrom": 2.06, "share_of_its_oxygens_on_Si": 0.68, "share_of_its_oxygens_on_Hf": 0.28}}, "Si_O_Si_bridges": 38, "oxygens_on_one_Si": 20, "O_O_bonds": 0}, "structure_from_the_learned_potentials": {"cell_angstrom": [10.5, 10.5, 29.0], "elements": "Si O Si O Si O Si Si O O O Si O Si O O O Si O O O O Si O Si O O O O Si O O O O O O Si Si Si Si Si O O O O O Si O O O O O O O O O Si O O O Si Si O O O Si O Si O O Si Si O O Hf Hf O O Hf O Hf O O O O Hf Hf O Hf O Hf O O Hf O O O O O Hf O Hf O O O O Hf O O O O Hf O O Hf O O Hf Hf O O Hf O Hf Hf O Hf O O O Hf O O O Hf O O O O O O Hf Hf O Sc O Sc Mg O O Mg Mg O O Sc O O Sc O Mg Mg O O O Mg O Sc O O Sc O", "tags": "010100001111110111111101100110010010111010000111100000100001010011010010121221122121122112221112211121211111221211112211122212121221221222121222111111111111111111111111111", "positions_angstrom": [[3.743, 9.258, 7.144], [5.208, 3.656, 10.889], [0.996, 9.025, 6.303], [3.759, 1.426, 10.501], [5.669, 6.847, 7.31], [3.729, 0.395, 7.358], [1.188, 6.043, 5.983], [9.689, 3.949, 5.752], [8.709, 0.333, 10.543], [1.076, 7.613, 9.991], [8.336, 6.568, 13.728], [8.701, 1.383, 9.226], [2.775, 3.755, 9.773], [1.584, 4.255, 10.724], [6.398, 7.084, 8.735], [6.837, 9.365, 12.051], [8.942, 4.784, 16.354], [5.448, 9.339, 12.955], [0.346, 4.711, 9.779], [10.488, 10.018, 14.771], [4.255, 9.85, 11.94], [9.987, 6.478, 11.781], [3.985, 4.706, 6.105], [8.746, 4.331, 12.713], [0.966, 6.995, 11.471], [5.349, 4.508, 5.179], [6.988, 3.467, 7.012], [8.879, 2.735, 10.06], [2.001, 5.69, 11.504], [10.188, 5.199, 8.418], [9.614, 4.097, 7.379], [2.109, 0.704, 12.566], [8.946, 6.193, 8.702], [3.477, 3.138, 6.343], [0.446, 1.611, 16.49], [4.702, 2.614, 8.425], [4.819, 3.881, 12.5], [8.287, 9.418, 11.302], [4.151, 2.883, 9.925], [4.295, 1.884, 7.04], [8.538, 5.886, 12.252], [2.595, 9.152, 5.995], [4.532, 5.652, 7.355], [8.241, 4.316, 5.046], [0.747, 9.041, 7.913], [0.833, 3.157, 11.65], [1.517, 5.614, 15.232], [8.285, 8.361, 10.071], [9.44, 9.195, 12.432], [8.18, 1.117, 6.008], [0.695, 7.567, 5.636], [9.844, 1.242, 8.018], [0.072, 10.287, 5.814], [0.232, 5.026, 5.166], [1.982, 9.988, 10.329], [2.716, 5.594, 5.58], [6.854, 4.629, 5.861], [5.634, 1.477, 6.228], [7.288, 1.22, 8.419], [3.262, 3.439, 12.504], [9.772, 1.103, 6.366], [10.017, 1.039, 15.228], [5.046, 8.304, 6.808], [3.22, 8.6, 8.537], [7.531, 6.078, 11.002], [7.78, 6.9, 9.59], [6.85, 6.189, 6.371], [1.746, 8.84, 9.188], [0.929, 5.877, 7.594], [10.278, 2.436, 5.568], [3.059, 0.258, 11.328], [7.044, 1.832, 6.923], [6.64, 10.037, 17.991], [2.972, 3.041, 21.941], [5.335, 1.268, 18.355], [1.724, 6.533, 23.527], [5.827, 4.788, 23.951], [6.423, 5.137, 15.769], [2.759, 10.007, 19.776], [0.577, 4.784, 23.954], [1.724, 3.035, 23.527], [4.117, 1.288, 20.256], [8.222, 3.035, 21.941], [6.778, 1.299, 19.86], [8.994, 2.922, 18.139], [9.636, 8.283, 22.423], [6.974, 3.036, 23.528], [2.978, 6.217, 14.871], [2.756, 2.845, 19.823], [0.579, 8.284, 23.948], [4.386, 8.287, 22.423], [5.501, 10.037, 22.138], [3.729, 4.718, 20.162], [7.625, 6.603, 16.534], [1.552, 1.182, 20.028], [0.579, 1.286, 23.95], [8.221, 6.539, 21.941], [9.321, 1.326, 20.255], [9.177, 6.746, 18.094], [5.378, 8.266, 18.368], [3.02, 4.789, 23.899], [7.962, 6.496, 19.874], [0.25, 6.532, 22.138], [4.141, 9.997, 18.266], [4.125, 8.296, 20.25], [1.084, 6.318, 18.79], [7.893, 10.069, 19.758], [9.368, 8.23, 20.313], [0.252, 3.036, 22.137], [2.97, 10.035, 21.94], [9.342, 9.986, 18.379], [9.636, 4.784, 22.424], [1.076, 3.23, 18.667], [6.809, 4.834, 20.273], [0.074, 1.19, 18.579], [1.607, 8.33, 20.16], [8.271, 1.289, 23.899], [1.723, 10.034, 23.524], [0.139, 8.279, 18.77], [1.294, 9.93, 18.268], [6.671, 6.399, 18.288], [9.637, 1.286, 22.423], [5.828, 1.286, 23.953], [6.972, 6.536, 23.526], [7.844, 3.11, 19.846], [3.021, 8.286, 23.898], [2.824, 6.639, 19.818], [3.02, 1.288, 23.892], [6.827, 8.308, 19.893], [8.268, 4.787, 23.896], [4.386, 4.787, 22.424], [9.388, 4.809, 20.044], [8.272, 8.286, 23.899], [8.22, 10.037, 21.942], [10.319, 4.791, 18.042], [5.5, 3.036, 22.139], [2.971, 6.536, 21.941], [5.829, 8.289, 23.95], [6.382, 3.27, 18.275], [0.248, 10.035, 22.137], [1.426, 4.766, 16.64], [4.388, 1.286, 22.422], [6.974, 10.036, 23.528], [5.5, 6.538, 22.136], [9.438, 2.66, 11.92], [3.014, 2.218, 15.082], [7.503, 3.11, 16.58], [0.79, 9.83, 12.89], [0.281, 6.71, 15.183], [5.703, 10.307, 14.25], [9.582, 4.959, 14.481], [5.347, 4.956, 18.834], [4.095, 6.613, 18.312], [10.229, 1.916, 13.83], [9.571, 8.181, 14.402], [5.796, 7.758, 16.356], [4.909, 7.898, 13.466], [4.872, 1.645, 14.689], [8.266, 8.418, 15.794], [3.315, 6.729, 12.874], [2.142, 2.844, 16.718], [5.692, 2.892, 13.446], [1.598, 7.958, 12.603], [8.456, 1.215, 15.709], [7.085, 10.154, 15.968], [0.989, 4.483, 14.17], [1.811, 2.642, 13.509], [4.879, 5.411, 13.025], [5.932, 1.603, 16.382], [5.051, 6.382, 14.924], [3.656, 2.549, 18.055]]}, "structure_after_r2SCAN": {"cell_angstrom": [10.5, 10.5, 29.0], "elements": "Si O Si O Si O Si Si O O O Si O Si O O O Si O O O O Si O Si O O O O Si O O O O O O Si Si Si Si Si O O O O O Si O O O O O O O O O Si O O O Si Si O O O Si O Si O O Si Si O O Hf Hf O O Hf O Hf O O O O Hf Hf O Hf O Hf O O Hf O O O O O Hf O Hf O O O O Hf O O O O Hf O O Hf O O Hf Hf O O Hf O Hf Hf O Hf O O O Hf O O O Hf O O O O O O Hf Hf O Sc O Sc Mg O O Mg Mg O O Sc O O Sc O Mg Mg O O O Mg O Sc O O Sc O", "tags": "010100001111110111111101100110010010111010000111100000100001010011010010121221122121122112221112211121211111221211112211122212121221221222121222111111111111111111111111111", "positions_angstrom": [[3.743, 9.258, 7.144], [5.254, 3.528, 10.84], [0.996, 9.025, 6.303], [3.699, 1.363, 10.403], [5.669, 6.847, 7.31], [3.729, 0.395, 7.358], [1.188, 6.043, 5.983], [9.689, 3.949, 5.752], [8.721, 0.384, 10.544], [1.084, 7.526, 9.944], [8.283, 6.425, 13.678], [8.697, 1.4, 9.197], [2.791, 3.747, 9.715], [1.58, 4.178, 10.67], [6.398, 7.084, 8.735], [6.871, 9.274, 11.931], [8.878, 4.596, 16.126], [5.448, 9.195, 12.762], [0.336, 4.692, 9.768], [10.494, 9.877, 14.642], [4.307, 9.712, 11.695], [9.964, 6.436, 11.773], [3.985, 4.706, 6.105], [8.738, 4.237, 12.56], [0.949, 6.914, 11.427], [5.349, 4.508, 5.179], [6.988, 3.467, 7.012], [8.86, 2.779, 9.969], [1.972, 5.6, 11.476], [10.188, 5.199, 8.418], [9.614, 4.097, 7.379], [2.243, 0.578, 12.562], [8.946, 6.193, 8.702], [3.477, 3.138, 6.343], [0.37, 1.489, 16.277], [4.702, 2.614, 8.425], [4.834, 3.754, 12.429], [8.323, 9.409, 11.212], [4.131, 2.835, 9.904], [4.295, 1.884, 7.04], [8.507, 5.805, 12.181], [2.595, 9.152, 5.995], [4.532, 5.652, 7.355], [8.241, 4.316, 5.046], [0.747, 9.041, 7.913], [0.843, 3.004, 11.506], [1.491, 5.477, 15.056], [8.334, 8.402, 9.944], [9.478, 9.132, 12.309], [8.18, 1.117, 6.008], [0.695, 7.567, 5.636], [9.844, 1.242, 8.018], [0.072, 10.287, 5.814], [0.232, 5.026, 5.166], [1.912, 9.927, 10.328], [2.716, 5.594, 5.58], [6.854, 4.629, 5.861], [5.634, 1.477, 6.228], [7.288, 1.22, 8.419], [3.271, 3.334, 12.388], [9.772, 1.103, 6.366], [9.967, 0.887, 15.027], [5.046, 8.304, 6.808], [3.22, 8.6, 8.537], [7.507, 6.127, 10.964], [7.79, 6.928, 9.555], [6.85, 6.189, 6.371], [1.733, 8.785, 9.176], [0.929, 5.877, 7.594], [10.278, 2.436, 5.568], [3.082, 0.165, 11.243], [7.044, 1.832, 6.923], [6.549, 9.854, 17.732], [2.834, 2.839, 21.647], [5.238, 1.075, 18.1], [1.585, 6.331, 23.234], [5.688, 4.586, 23.658], [6.358, 4.956, 15.563], [2.651, 9.812, 19.471], [0.438, 4.582, 23.66], [1.585, 2.833, 23.234], [4.003, 1.082, 19.976], [8.083, 2.833, 21.648], [6.664, 1.105, 19.6], [8.882, 2.719, 17.869], [9.497, 8.081, 22.13], [6.835, 2.834, 23.234], [2.946, 6.08, 14.695], [2.654, 2.652, 19.552], [0.441, 8.082, 23.654], [4.247, 8.085, 22.129], [5.362, 9.835, 21.844], [3.635, 4.531, 19.876], [7.6, 6.447, 16.256], [1.447, 0.984, 19.746], [0.44, 1.084, 23.657], [8.082, 6.337, 21.647], [9.198, 1.132, 19.981], [9.089, 6.563, 17.823], [5.297, 8.082, 18.084], [2.881, 4.587, 23.606], [7.849, 6.303, 19.584], [0.111, 6.33, 21.844], [4.045, 9.806, 17.971], [4.017, 8.098, 19.951], [0.978, 6.128, 18.539], [7.79, 9.876, 19.477], [9.254, 8.042, 20.023], [0.113, 2.834, 21.844], [2.832, 9.833, 21.646], [9.242, 9.811, 18.108], [9.498, 4.582, 22.131], [0.97, 3.061, 18.449], [6.693, 4.65, 19.987], [-0.035, 1.004, 18.326], [1.507, 8.138, 19.864], [8.132, 1.087, 23.605], [1.584, 9.832, 23.231], [0.039, 8.089, 18.49], [1.193, 9.74, 17.977], [6.586, 6.211, 17.992], [9.498, 1.084, 22.13], [5.69, 1.084, 23.659], [6.834, 6.334, 23.233], [7.721, 2.918, 19.561], [2.882, 8.084, 23.604], [2.732, 6.445, 19.516], [2.882, 1.086, 23.599], [6.718, 8.112, 19.612], [8.129, 4.585, 23.602], [4.247, 4.585, 22.13], [9.27, 4.616, 19.774], [8.133, 8.084, 23.606], [8.082, 9.835, 21.648], [10.228, 4.602, 17.801], [5.361, 2.834, 21.845], [2.832, 6.334, 21.647], [5.69, 8.087, 23.657], [6.272, 3.079, 18.009], [0.109, 9.833, 21.844], [1.377, 4.6, 16.44], [4.25, 1.084, 22.128], [6.836, 9.834, 23.235], [5.361, 6.336, 21.843], [9.428, 2.542, 11.797], [2.96, 2.108, 14.931], [7.39, 2.947, 16.307], [0.836, 9.761, 12.787], [0.258, 6.571, 15.042], [5.655, 10.148, 14.064], [9.579, 4.812, 14.318], [5.253, 4.77, 18.518], [3.994, 6.431, 17.995], [10.232, 1.734, 13.623], [9.591, 8.064, 14.235], [5.78, 7.614, 16.085], [4.906, 7.761, 13.253], [4.765, 1.446, 14.49], [8.26, 8.294, 15.601], [3.328, 6.618, 12.71], [2.057, 2.689, 16.523], [5.683, 2.762, 13.388], [1.601, 7.882, 12.537], [8.398, 1.064, 15.448], [7.04, 9.997, 15.728], [0.964, 4.36, 13.98], [1.798, 2.524, 13.368], [4.889, 5.291, 12.894], [5.854, 1.412, 16.144], [5.008, 6.226, 14.756], [3.567, 2.366, 17.804]]}, "run_times": ["melt and quench of 2 cells with the learned potential PET-MAD, 64 runs (171 atoms): 2,186 to 6,576 s each on 4 vCPUs (AMD EPYC, Intel Xeon).", "r²SCAN relaxation, 127 runs (171 atoms): 106 to 808 s each on 16 vCPUs (AMD EPYC, Intel Xeon).", "HSE06 single point, 4 runs (171 atoms): 643 to 748 s each on 16 vCPUs (AMD EPYC)."]}